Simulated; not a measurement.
{"formula": "La4SnSbN", "space_group": "Cmcm", "property": "plasma frequency and Fermi velocity", "method": {"name": "r²SCAN+rVV10", "program": "The DFT code and BoltzTraP2 26.3.1", "known_error": "In our tests on 28 metals, its plasma frequencies missed the measured ones by 13% in the median and were mostly too high, most of all in the magnets Fe and FeSn, at 1.7 and 2.6 times the measured."}, "notes": ["BoltzTraP2 interpolated the bands from 240 irreducible k-points. The sums over the Fermi surface are at 300 K, without spin–orbit coupling. The plasma frequency is Drude's, unscreened. All electrons are taken to have one mean free path λ, which isn't calculated. Correlations that make electrons heavier are left out.", "These are the figures of the magnetic order that is given, and can change much with that order.", "The remaining notes are on the crystal's structure and ground state.", "r²SCAN+rVV10 can give a metal moments that are too large, or that the real one lacks, and can choose the wrong order."], "structure": {"cell": {"a": 6.884, "b": 17.501, "c": 6.898}, "sites": [["La", "4c", 0, 0.0758, 0.25], ["La", "4c", 0, 0.4176, 0.25], ["La", "8d", 0.25, 0.25, 0], ["Sn", "4c", 0, 0.6094, 0.25], ["Sb", "4c", 0, 0.8889, 0.25], ["N", "4c", 0, 0.2756, 0.25]], "relaxed_in": "r²SCAN+rVV10", "starting_structure": "a calculated one from the Alexandria database"}, "values": {"plasma_frequency_eV": 2.16, "rms_fermi_velocity_1e5_m_per_s": 3.49, "resistivity_times_mean_free_path_1e-16_ohm_m2": 38.4, "lowest_plasma_frequency_eV": 1.44, "highest_plasma_frequency_eV": 2.56, "resistivity_times_mean_free_path_along_best_axis_1e-16_ohm_m2": 27.1, "resistivity_times_mean_free_path_along_worst_axis_1e-16_ohm_m2": 80.9, "spin_polarisation_of_current_percent": 18}, "ground_state": {"method": "r²SCAN+rVV10", "program": "dft", "energy_above_hull_meV_per_atom": 68, "magnetic_order": "ferromagnetic"}, "notes_on_the_results": {"notes": ["The plasma frequency is 2.56 eV along a, 2.32 along c and 1.44 along b, with a root mean square of 2.16.", "The resistivity times λ is 27.1 × 10⁻¹⁶ Ω m² along a, 34.7 along c and 80.9 along b, with a harmonic mean of 38.4.", "The mean plasma frequency is 1.66 eV for the majority spin and 1.39 eV for the minority spin, which add in squares. In these sums the two spins have 0.25 and 0.18 states per eV and atom, with root-mean-square velocities of 3.51 and 3.47 × 10⁵ m/s. With one relaxation time, the current's spin polarisation is 18%, in favour of the majority spin."]}, "run_times": {"this_property": ["r²SCAN+rVV10 single point with band energies, 5 runs (14 atoms, 216 k-points, spin-polarised): from 45 s (bands at 42 k-points) to 75 s (bands at 320 k-points) on 16 vCPUs (AMD EPYC), summing to 5.4 min.", "BoltzTraP2, band interpolation and Boltzmann transport, 3 runs (14 atoms, 16 bands): from 3 s (42 irreducible k-points) to 4 s (240 irreducible k-points) on 4 vCPUs (AMD EPYC), summing to 11 s.", "Together these used 87 vCPU-minutes."]}}